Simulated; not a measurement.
{"stack_from_the_bottom_up": "Ta(110) | NiSi(010)", "subject": "The electrical resistance and the adhesion of a clean, sharp join of two conductors, as at the floor of a via in a chip's wiring.", "series": ["Sharp joins with Ta(110) (what changes is the other conductor, and with it the match of the lattices)", "Sharp joins with NiSi(010) (what changes is the other conductor, and with it the match of the lattices)"], "method": {"structure": "Plane-wave PAW r²SCAN in our DFT code, at 0 K, with a smooth cutoff centred on 480 eV and no spin–orbit coupling. The slab has 143 atoms and 85 Å², with vacuum beyond it and a dipole correction. Its crystals share one plane lattice, at which each bulk was relaxed along the normal. Each lead's outer planes keep that bulk's spacing, and the upper ones move as one block. The rest was relaxed with 10 k-points in the plane and 0.2 eV of Gaussian smearing, without spin.", "search": "The learned potentials PET-MAD-XS and PET-MAD proposed forms, in 990 relaxations and short anneals. Those varied each crystal's translation and twin, and the number of each lead's atoms at its face (by whole formula units), which come from or go to its bulk. The first, independent searches ended 0.00 and 0.05 J/m² over PET-MAD's lowest, and others went on from their forms, so a lower one may well exist. r²SCAN relaxed 6 forms, and the lowest that kept both leads' crystals whole is given. The faces, their terminations and orientation, and the repeat were chosen, and not searched. The interfaces were kept sharp, so mixing and reaction weren't tried.", "resistance": "Landauer transmission at zero bias between two semi-infinite perfect crystals, from plane-wave PAW DFT in our DFT code, in r²SCAN, PBEsol, LAK (the meta-GGA of Lebeda, Aschebrock and Kümmel) and PBEsol+SOC (with spin–orbit coupling), all on one structure. The junction's potential comes from a slab of 259 atoms, with about 15 Å or more of each crystal, k-points that span 38 Å or more, a Gaussian smearing of 0.1 eV and no search for lower electronic states. Each crystal's potential comes from a bulk run of its own. The plane waves fade out smoothly around 480 eV in r²SCAN, 360 eV in PBEsol, 570 eV in LAK and 360 eV in PBEsol+SOC. The conductance per area, G, is averaged over the electrons' energies at 300 K, with the atoms at rest, and is summed over 56 inequivalent k-points in r²SCAN, on a fixed mesh of 18×6. With G₁ and G₂ the perfect crystals' ballistic conductances, the specific resistance is 1/G − (1/G₁ + 1/G₂)/2, a formula that takes the arriving electrons' directions to be randomised. 1 fΩ m² is 10⁻¹⁵ Ω m².", "adhesion": "The work of adhesion parts two materials. A bare lead is left with a perfect, pure face, for which any atoms come from or go to its bulk. Each half keeps the stack's plane lattice, and was shaken and relaxed by r²SCAN, with no search for reconstructions. The energies are single points with 22 k-points and 0.15 eV of smearing, extrapolated to none, each with a search for lower electronic states, which tries other magnetic orders in r²SCAN only. PBEsol and RPBE use r²SCAN's structures, scaled evenly to their own mean volume of the two leads."}, "checks_and_errors": {"resistance": "This method missed its lab check. On sharp joins of 27 pairs of elemental metals, the main method differed from the resistances measured in cold, mostly sputtered multilayers by a factor of 1.8 on average, with 16 too high, and several off by over threefold. A magnet counted by a quarter of the sum of its two spins' resistances. Without the 4 pairs that mix most in those samples the mean factor was 1.6. Where two pairs' measurements differ by over 75%, it ordered them rightly 83% of the time. Through a layer of h-BN it was many orders of magnitude under the one measurement, whose transferred sheet may not have been in clean contact. We found no usable measurement for a conducting liner, a residue or a compound's join. As a second code, SIESTA with TBtrans repeated 88 of our smaller junctions in PBEsol, on the same structures and by the same formula. Of those, 53 had a liner or residue, and 81 were drawn at random. It gave no result on 2 more. It hadn't finished 2 more. Our DFT code's whole resistance differed from SIESTA's by a median 1.9%, and by at most 17%.", "adhesion": "Works of adhesion missed our lab check, on 12 similar pairs, nearly all with Cu. Clean cells at 0 K differed from the measurements, most of which were made hot, by 99% of their size on average (10 too high).", "our_tests_of_these_stacks": "In 12 stacks, longer leads with refined k-points moved the resistance by under 4%, but by 9% through graphene. In eight, denser k-points moved the work by under 1%. Relaxing 4 Å more of each lead moved the work by up to 3%, and the resistance by up to 4% in six joins and by 5, 9 and 21% through three crystalline films. In 12 joins drawn at random, a search of twice the effort from another seed found a form over 0.01 J/m² lower once, by 0.02 J/m². Another orientation can change both values far more. ", "limits": "A real join is often rough, mixed or contaminated. A small repeat has no widely spaced misfit dislocations, and fixes the crystals' orientation and strain."}, "layers_in_r²SCAN": {"lower Ta": {"crystal": "bcc", "surface_cells": 11, "principal_strains_in_the_plane_percent": [0.8, -0.5], "strain_along_the_normal_percent": -0.2}, "upper NiSi": {"crystal": "MnP type", "axes_of_its_indices_A": [5.1, 3.3, 5.6], "surface_cells": 3, "principal_strains_in_the_plane_percent": [0.5, -0.8], "strain_along_the_normal_percent": 0.1, "least_angle_between_its_closest_rows_and_those_of_the_crystal_below_deg": 7}, "atoms_added_to_the_lower_and_the_upper_lead's_perfect_face": [0, 4]}, "resistance": {"by_method": {"r²SCAN": {"specific_resistance_fOhm_m2": 2.14, "conductance_per_fOhm_m2": 0.3002, "perfect_crystal's_ballistic_conductance_per_fOhm_m2": {"lower Ta": 1.71, "upper NiSi": 0.556}, "percent_of_channels_reflected": {"lower Ta": 82.4, "upper NiSi": 46.0}, "percent_that_must_reflect_for_want_of_a_channel_at_the_same_wavevector_of_this_cell": {"lower Ta": 68.0, "upper NiSi": 0.0}, "change_in_the_resistance_on_every_other_k_point_percent": 2.5}, "PBEsol": {"specific_resistance_fOhm_m2": 2.01, "conductance_per_fOhm_m2": 0.3154, "perfect_crystal's_ballistic_conductance_per_fOhm_m2": {"lower Ta": 1.77, "upper NiSi": 0.569}, "percent_of_channels_reflected": {"lower Ta": 82.1, "upper NiSi": 44.6}, "percent_that_must_reflect_for_want_of_a_channel_at_the_same_wavevector_of_this_cell": {"lower Ta": 68.0, "upper NiSi": 1.0}, "change_in_the_resistance_on_every_other_k_point_percent": 2.1}, "LAK": {"specific_resistance_fOhm_m2": 2.26, "conductance_per_fOhm_m2": 0.288, "perfect_crystal's_ballistic_conductance_per_fOhm_m2": {"lower Ta": 1.63, "upper NiSi": 0.55}, "percent_of_channels_reflected": {"lower Ta": 82.3, "upper NiSi": 47.7}, "percent_that_must_reflect_for_want_of_a_channel_at_the_same_wavevector_of_this_cell": {"lower Ta": 66.0, "upper NiSi": 0.0}, "change_in_the_resistance_on_every_other_k_point_percent": 1.9}, "PBEsol+SOC": {"specific_resistance_fOhm_m2": 2.03, "conductance_per_fOhm_m2": 0.3125, "perfect_crystal's_ballistic_conductance_per_fOhm_m2": {"lower Ta": 1.75, "upper NiSi": 0.565}, "percent_of_channels_reflected": {"lower Ta": 82.2, "upper NiSi": 44.7}, "percent_that_must_reflect_for_want_of_a_channel_at_the_same_wavevector_of_this_cell": {"lower Ta": 68.0, "upper NiSi": 0.0}, "change_in_the_resistance_on_every_other_k_point_percent": 1.9}}, "range_across_methods_as_percent_of_their_mean": 11.7, "what_it_adds_to_a_via_of_10_by_10_nm_in_r²SCAN_ohm": 21.4, "specific_resistance_if_the_join_scattered_every_electron_at_random_from_r²SCAN's_leads_fOhm_m2": 1.19}, "adhesion": {"lower Ta | upper NiSi": {"work_of_adhesion_J_m2": {"r²SCAN": 4.14, "PBEsol": 4.23, "RPBE": 3.46}, "work_functions_of_the_parted_faces_in_r²SCAN_eV": {"lower half": 4.84, "upper half": 4.85}}}, "other_low_forms": [{"r²SCAN_energy_over_the_given_form_J_m2": 0.013, "r²SCAN_specific_resistance_fOhm_m2": 2.15}], "with_copper_for_comparison": {"Ta(110) | Cu(111)": {"specific_resistance_fOhm_m2": {"r²SCAN": 0.887, "PBEsol": 0.807, "LAK": 1.02, "PBEsol+SOC": 0.823}, "work_of_adhesion_J_m2": {"r²SCAN": 3.51, "PBEsol": 3.65, "RPBE": 2.79}}, "Cu(111) | NiSi(010)": {"specific_resistance_fOhm_m2": {"r²SCAN": 0.787, "PBEsol": 0.759, "LAK": 0.808}, "work_of_adhesion_J_m2": {"r²SCAN": 2.72, "PBEsol": 2.91, "RPBE": 2.0}}}, "bonds_and_charges_in_r²SCAN": {"lower Ta | upper NiSi": {"spacing_of_the_two_first_layers_A": 2.13, "their_ranges_of_heights_A": [0.31, 0.69], "pairs_of_the_two_materials": {"Ta-Si": {"shortest_A": 2.53, "within_3.07_A": {"per_nm2": 28.2, "mean_A": 2.73}}, "Ta-Ni": {"shortest_A": 2.56, "within_3.3_A": {"per_nm2": 27.0, "mean_A": 2.85}}}, "atoms_at_the_interface": {"lower Ta": {"Ta": {"atoms": 11, "mean_bader_charge_e": 0.38}}, "upper NiSi": {"Ni": {"atoms": 7, "mean_bader_charge_e": -0.8}, "Si": {"atoms": 8, "mean_bader_charge_e": 0.07}}}}, "the leads' deeper relaxed planes": {"lower Ta": {"Ta": {"atoms": 22, "mean_bader_charge_e": 0.02}}, "upper NiSi": {"Ni": {"atoms": 19, "mean_bader_charge_e": -0.52}, "Si": {"atoms": 18, "mean_bader_charge_e": 0.57}}}, "net_bader_charge_e_per_nm2": {"lower Ta": 5.4, "upper NiSi": -5.4}}, "structure": {"about": "The relaxed slab. Its first 22 atoms and its next 36 are perfect crystal, which the lower and the upper lead continue.", "cell_A": [[5.5253, 0.0, 0.0], [0.0, 15.4169, 0.0], [0.0, 0.0, 36.0]], "atoms_A": [["Ta", 0.502, 2.803, 8.833], ["Ta", 1.005, 5.606, 8.833], ["Ta", 1.507, 8.409, 8.833], ["Ta", 2.009, 11.212, 8.833], ["Ta", 2.511, 14.015, 8.833], ["Ta", 3.014, 1.402, 8.833], ["Ta", 3.516, 4.205, 8.833], ["Ta", 4.018, 7.008, 8.833], ["Ta", 4.521, 9.811, 8.833], ["Ta", 5.023, 12.614, 8.833], ["Ta", 0.0, 0.0, 8.833], ["Ta", 2.009, 3.504, 6.5], ["Ta", 2.511, 6.307, 6.5], ["Ta", 3.014, 9.11, 6.5], ["Ta", 3.516, 11.913, 6.5], ["Ta", 4.018, 14.716, 6.5], ["Ta", 4.521, 2.102, 6.5], ["Ta", 5.023, 4.905, 6.5], ["Ta", 0.0, 7.708, 6.5], ["Ta", 0.502, 10.512, 6.5], ["Ta", 1.005, 13.315, 6.5], ["Ta", 1.507, 0.701, 6.5], ["Ni", 4.995, 14.221, 24.966], ["Ni", 4.995, 9.082, 24.966], ["Ni", 4.995, 3.943, 24.966], ["Ni", 0.153, 1.374, 24.966], ["Ni", 0.153, 11.652, 24.966], ["Ni", 0.153, 6.513, 24.966], ["Si", 1.658, 15.098, 24.966], ["Si", 1.658, 9.96, 24.966], ["Si", 1.658, 4.821, 24.966], ["Si", 3.49, 2.251, 24.966], ["Si", 3.49, 12.529, 24.966], ["Si", 3.49, 7.39, 24.966], ["Ni", 2.232, 1.294, 26.64], ["Ni", 2.232, 11.572, 26.64], ["Ni", 2.232, 6.433, 26.64], ["Ni", 2.916, 3.863, 26.64], ["Ni", 2.916, 14.141, 26.64], ["Ni", 2.916, 9.002, 26.64], ["Si", 4.42, 0.416, 26.64], ["Si", 4.42, 10.694, 26.64], ["Si", 4.42, 5.555, 26.64], ["Si", 0.728, 2.986, 26.64], ["Si", 0.728, 13.264, 26.64], ["Si", 0.728, 8.125, 26.64], ["Ni", 4.995, 14.221, 28.314], ["Ni", 4.995, 9.082, 28.314], ["Ni", 4.995, 3.943, 28.314], ["Ni", 0.153, 1.374, 28.314], ["Ni", 0.153, 11.652, 28.314], ["Ni", 0.153, 6.513, 28.314], ["Si", 1.658, 15.098, 28.314], ["Si", 1.658, 9.96, 28.314], ["Si", 1.658, 4.821, 28.314], ["Si", 3.49, 2.251, 28.314], ["Si", 3.49, 12.529, 28.314], ["Si", 3.49, 7.39, 28.314], ["Ta", 1.562, 0.724, 15.796], ["Ta", 2.255, 3.544, 15.816], ["Ta", 2.31, 6.373, 15.867], ["Ta", 2.881, 9.117, 15.783], ["Ta", 3.539, 11.864, 15.746], ["Ta", 3.983, 14.678, 15.947], ["Ta", 4.635, 2.096, 15.664], ["Ta", 5.14, 4.866, 15.893], ["Ta", 5.28, 7.701, 15.736], ["Ta", 0.463, 10.477, 15.778], ["Ta", 1.068, 13.291, 15.972], ["Ta", 3.058, 1.389, 13.454], ["Ta", 3.566, 4.206, 13.49], ["Ta", 3.942, 6.999, 13.461], ["Ta", 4.463, 9.818, 13.446], ["Ta", 5.045, 12.635, 13.513], ["Ta", 0.026, 15.399, 13.512], ["Ta", 0.588, 2.812, 13.442], ["Ta", 0.988, 5.607, 13.492], ["Ta", 1.435, 8.406, 13.436], ["Ta", 1.97, 11.216, 13.45], ["Ta", 2.534, 14.001, 13.572], ["Ta", 4.544, 2.09, 11.133], ["Ta", 5.033, 4.894, 11.156], ["Ta", 5.499, 7.719, 11.147], ["Ta", 0.493, 10.525, 11.138], ["Ta", 1.005, 13.329, 11.187], ["Ta", 1.517, 0.691, 11.16], ["Ta", 2.035, 3.493, 11.151], ["Ta", 2.501, 6.303, 11.159], ["Ta", 2.982, 9.117, 11.129], ["Ta", 3.516, 11.919, 11.166], ["Ta", 4.025, 14.718, 11.176], ["Ni", 5.257, 14.096, 18.374], ["Ni", 4.35, 9.818, 17.803], ["Ni", 3.57, 5.4, 17.912], ["Ni", 0.856, 2.7, 17.805], ["Ni", 3.191, 12.894, 18.064], ["Ni", 0.159, 6.598, 18.235], ["Si", 5.261, 0.774, 17.784], ["Si", 2.22, 10.913, 17.819], ["Si", 1.441, 4.84, 18.031], ["Si", 4.237, 3.304, 17.987], ["Si", 5.271, 11.928, 17.872], ["Si", 3.605, 7.65, 17.935], ["Ni", 2.188, 1.227, 20.035], ["Ni", 2.276, 11.667, 20.175], ["Ni", 2.234, 6.347, 19.84], ["Ni", 2.855, 3.802, 19.823], ["Ni", 2.934, 14.137, 20.167], ["Ni", 2.821, 8.96, 19.74], ["Si", 4.371, 0.393, 19.958], ["Si", 4.221, 10.741, 20.003], ["Si", 4.437, 5.546, 19.972], ["Si", 0.698, 2.936, 20.017], ["Si", 0.806, 13.288, 20.072], ["Si", 0.68, 7.948, 19.995], ["Ni", 5.011, 14.249, 21.691], ["Ni", 4.984, 9.062, 21.562], ["Ni", 4.98, 3.974, 21.604], ["Ni", 0.103, 1.394, 21.621], ["Ni", 0.181, 11.632, 21.65], ["Ni", 0.136, 6.49, 21.671], ["Si", 1.626, 15.146, 21.688], ["Si", 1.698, 9.925, 21.581], ["Si", 1.68, 4.797, 21.557], ["Si", 3.447, 2.305, 21.563], ["Si", 3.587, 12.524, 21.721], ["Si", 3.42, 7.407, 21.5], ["Ni", 2.222, 1.32, 23.296], ["Ni", 2.246, 11.544, 23.299], ["Ni", 2.23, 6.421, 23.272], ["Ni", 2.907, 3.861, 23.291], ["Ni", 2.923, 14.155, 23.31], ["Ni", 2.914, 8.967, 23.268], ["Si", 4.404, 0.451, 23.308], ["Si", 4.435, 10.654, 23.295], ["Si", 4.392, 5.552, 23.313], ["Si", 0.712, 3.005, 23.286], ["Si", 0.746, 13.248, 23.315], ["Si", 0.725, 8.134, 23.278], ["Ni", 3.038, 1.436, 17.777], ["Si", 1.081, 8.617, 17.687], ["Ni", 0.684, 10.154, 19.37], ["Si", 2.011, 14.793, 18.11]]}, "run_times": ["r²SCAN relaxation of a bulk crystal, in our DFT code, 2 runs (1 to 8 atoms): 12 to 23 s each on 16 vCPUs (AMD EPYC).", "r²SCAN relaxation of the bulk crystals on their common plane lattice, in our DFT code (8 atoms): 71 s on 16 vCPUs (AMD EPYC 9755).", "search for the stack's forms with the learned potentials PET-MAD-XS and PET-MAD, 4 runs (141 to 143 atoms): 1,228 to 1,581 s each on 16 vCPUs (AMD EPYC).", "r²SCAN relaxation of the stack, in our DFT code, 5 runs (141 to 145 atoms): 411 to 900 s each on 32 vCPUs (AMD EPYC, Intel Xeon).", "r²SCAN single point of a strained bulk crystal, in our DFT code (8 atoms): 73 s on 16 vCPUs (Intel Xeon 6975P-C).", "r²SCAN relaxation of the stack, in our DFT code (139 atoms): 1,811 s on 16 vCPUs (Intel Xeon Platinum 8488C).", "r²SCAN single point, in our DFT code, 2 runs (143 atoms): 96 to 107 s each on one H100.", "r²SCAN relaxation of one of the parted halves, in our DFT code, 2 runs (55 to 84 atoms): 264 to 301 s each on 16 vCPUs (Intel Xeon, Intel Xeon 6975P-C).", "r²SCAN single point, in our DFT code, 2 runs (55 to 84 atoms): 994 to 3,041 s each on 16 vCPUs (Intel Xeon 6975P-C).", "PBEsol relaxation of a bulk crystal, in our DFT code, 2 runs (1 to 8 atoms): 7 to 32 s each on 16 vCPUs (AMD EPYC, Intel Xeon 6975P-C).", "PBEsol single point, in our DFT code, 2 runs (55 to 84 atoms): 565 to 1,273 s each on 16 vCPUs (Intel Xeon, Intel Xeon 6975P-C).", "RPBE relaxation of a bulk crystal, in our DFT code, 2 runs (1 to 8 atoms): 23 to 24 s each on 16 vCPUs (AMD EPYC, Intel Xeon).", "RPBE single point, in our DFT code, 2 runs (55 to 84 atoms): 483 to 859 s each on 16 vCPUs (AMD EPYC, Intel Xeon 6975P-C).", "PBEsol single point, in our DFT code (143 atoms): 45 s on one H100.", "RPBE single point, in our DFT code (143 atoms): 48 s on one H100.", "PBEsol single point of a strained bulk crystal, in our DFT code (8 atoms): 23 s on 16 vCPUs (AMD EPYC 9R45).", "RPBE single point of a strained bulk crystal, in our DFT code (8 atoms): 39 s on 16 vCPUs (AMD EPYC).", "r²SCAN transmission in our DFT code, 2 runs (259 atoms): 144 to 165 s each on one H100.", "PBEsol transmission in our DFT code (259 atoms): 127 s on one H100.", "LAK transmission in our DFT code (259 atoms): 219 s on one H100.", "PBEsol+SOC transmission in our DFT code (259 atoms): 908 s on one H100."]}